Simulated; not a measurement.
{"formula": "Ca6GaN5", "space_group": "P6_3/mcm", "property": "point defect", "of": {"defect": "interstitial H"}, "method": {"name": "HSE06 supercell at one k-point, with the atoms held where r²SCAN left them after a search in PBEsol, and corrected for its size", "program": "VASP 6.6.1, with our DFT code for the band gap and the permittivities, and pydefect 0.10.1 for the correction", "known_error": "Hydrogen's levels were 0.09 eV from measured ones on average in eight semiconductors."}, "notes": ["Charges from +1 to −1 were calculated, in a supercell of 72 atoms whose images lie 10.9 Å apart. There, at one mean-value k-point, away from Γ, VASP relaxed 13 defect structures with PBEsol, and then, with r²SCAN, the best at each charge that the defect held. A relaxation stops, often at its first step in the second functional, once it is predicted to gain under 4 meV more in the first or 8 meV in the second, and that gain is counted. One that runs out of steps may have up to 50 meV left. The size correction (after Kumagai and Oba) uses a static permittivity of 13.4 to 14.7 by axis.", "Only its likeliest places were calculated, so a lower one may have been missed. Only the nearest neighbours are listed, so longer bonds may be left out.", "A shallow level's depth isn't the hybrid's own, since the model takes its mass and permittivity from the study in r²SCAN."], "structure": {"cell": {"a": 6.287, "c": 12.131}, "sites": [["Ca", "12k", 0.4099, 0, 0.1228], ["Ga", "2a", 0, 0, 0.25], ["N", "4d", "1/3", "2/3", 0], ["N", "6g", 0.7036, 0, 0.25]], "relaxed_in": "r²SCAN", "starting_structure": "a calculated one from the Materials Project"}, "values": {"host_band_gap_eV": 1.63, "stable_charges": [1, 0], "transition_levels": [{"charges": "+1/0", "above_valence_band_eV": 1.6, "below_conduction_band_eV": 0.03, "kind": "shallow donor"}]}, "ground_state": {"method": "r²SCAN", "program": "our DFT code", "energy_above_hull_meV_per_atom": 0, "magnetic_order": "none"}, "notes_on_the_results": {"notes": ["VASP then ran HSE06 on three of the defect's structures and on the perfect cell, with the atoms held. Those are the states that were stable in r²SCAN or might become so, and the hybrid hasn't tested any other charge. The valence-band top is the perfect cell's highest level, moved by r²SCAN's step from its k-point to the true top, and the gap of 1.6 eV is HSE06's by our DFT code.", "As the Fermi level rises through the gap, the defect's charge goes from +1 to 0. (+1/0) is shallow: no deeper state of its electron was found, and a hydrogen-like model with a calculated band mass of 0.39 free-electron masses binds it by roughly 0.026 eV. No negative state was found to be stable in the gap (though the crossing (+1/−1) lies only 0.04 eV inside the conduction band).", "Counting from the valence-band top, the study from r²SCAN's energies, in the same gap, has (+1/−1) at 1.58 eV.", "At a charge of +1, it has 1 N at 1.02 Å.", "The remaining notes are on the crystal's structure and ground state.", "At its size, the gap in r²SCAN is typically 20 to 40% too narrow, by our tests, and can be under half the real one."]}, "run_times": {"this_property": ["Our DFT code, r²SCAN single point (24 atoms, 32 k-points): 11 s on 4 vCPUs (AMD EPYC).", "Our DFT code, HSE06 single point with band energies (24 atoms, 75 k-points, bands at 1 k-point): 2.5 min on 16 vCPUs (AMD EPYC).", "Our DFT code, r²SCAN single point with band energies (24 atoms, 75 k-points, bands at 4 k-points): 15 s on 4 vCPUs (AMD EPYC).", "Our DFT code, r²SCAN DFPT Γ-point phonons, permittivity and Born charges with their ground state (24 atoms, 75 k-points, further k-points of its own for the field's response): 82 s on 16 vCPUs (AMD EPYC).", "pydefect, finite-size charge corrections, 15 runs: 2 to 3 s each on 4 vCPUs, summing to 37 s.", "Its runs, timed or not, include those on the perfect crystal, and the semilocal search for the defect's structures."]}}